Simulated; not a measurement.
{"formula": "Ca2Ag3USe6", "space_group": "C2/m", "property": "magnetic ordering temperature, exchange couplings and magnons", "method": {"name": "r²SCAN+rVV10 fit to collinear orders' energies, with a classical Monte Carlo", "program": "The DFT code and UppASD 6.0.2", "known_error": "Our tests had too few crystals with such spins to give its error."}, "notes": ["These values belong to the calculated collinear order, which may well not be the real one, and another order would have others.", "The couplings are from the energies of collinear orders, with the relaxed crystal held. 10 runs were made, in cells of up to 24 atoms. The k-meshes have 32 to 40 points.", "The Curie–Weiss temperature is much rougher than an ordering temperature, and can have the wrong sign where couplings compete.", "With the same couplings, quantum spins S would have mean-field and Curie–Weiss temperatures (S + 1)/S times as large as these classical ones.", "The remaining notes are on the crystal's structure and ground state.", "A partly filled 5f shell has several states in r²SCAN, and a calculation can end in one that is up to 0.1 eV per atom above the lowest, with another gap and another ranking of the magnetic orders.", "The ground state's moments on uranium are the spins alone, without the orbital moments that spin–orbit coupling brings. The real moments on uranium, and their order, may be quite different, or they may vanish.", "r²SCAN puts the filled 5f levels of uranium too high and the empty ones too low, so the real gap may be much wider than r²SCAN's.", "r²SCAN+rVV10 can choose the wrong magnetic order, or give one to a crystal that really has none."], "caution": "Some of these results are doubtful; see the notes after them.", "structure": {"cell": {"a": 7.226, "b": 12.619, "c": 6.65, "beta": 110.23}, "sites": [["Ag", "2a", 0, 0, 0], ["Ag", "4g", 0, 0.3427, 0], ["Ca", "4h", 0, 0.1692, 0.5], ["U", "2d", 0, 0.5, 0.5], ["Se", "4i", 0.2543, 0, 0.738], ["Se", "8j", 0.2397, 0.3409, 0.7546]], "relaxed_in": "r²SCAN+rVV10", "starting_structure": "a calculated one from the Alexandria database"}, "values": {"neel_temperature_K": null}, "ground_state": {"method": "r²SCAN+rVV10", "program": "dft", "energy_above_hull_meV_per_atom": 31, "magnetic_order": "antiferromagnetic"}, "notes_on_the_results": {"notes": ["Because of the f moments of U, none of the figures below is given as a value.", "They are fitted to E = −Σ J e·e over pairs of unit vectors, so a positive J favours parallel spins. There are 5 couplings, out to 9.0 Å, which take in those of longer bonds. They have as many terms as there are energies, so nothing tests the fit. The spins are U 1.0 μB, as their shares of the net moment when all are parallel. Spin–orbit coupling is left out, and the functional describes the f moments of U badly, so what follows may be far from the truth.", "The chief couplings in meV, each with the first atom's number of such neighbours and how their spins lie: U–U −0.17 (2 at 6.65 Å, opposed), −0.23 (2 at 7.23 Å, parallel), −0.31 (4 at 7.27 Å, opposed), −1.32 (2 at 7.95 Å, opposed), −0.29 (4 at 8.97 Å, parallel).", "All of one atom's couplings add up to: U +2.62 meV. In such a sum each counts as positive where it favours this order. In the model, parallel spins lie 4.2 meV per spin above this order, with the structure held.", "Cooled in UppASD, the model ends in a spiral or canted state, 0.21 meV per spin below this order. That gain is 13.6% of the cooled state's energy. In that state the U–U pairs at 7.27 Å that are opposed in this order have a mean cosine of +0.06, and the U–U pairs at 8.97 Å that are parallel in this order have a mean cosine of −0.50.", "In a classical Monte Carlo (UppASD) the cooled state orders at 4.5 K, against 12 K in mean field. That state isn't the collinear order that was calculated. The order's stiffness depends on distant couplings, which stand in for all longer ones, so the Monte Carlo's figure is rough. The Curie–Weiss temperature is −23 K for these classical spins.", "The remaining notes are on the crystal's structure and ground state.", "The crystal's relaxation moved far from the starting structure."]}, "run_times": {"this_property": ["r²SCAN+rVV10 single point, 10 runs (24 atoms, spin-polarised): from 12 s (40 k-points) to 53 s (32 k-points) on 16 vCPUs, summing to 5.6 min.", "UppASD, classical Heisenberg Monte Carlo temperature scan with the model's ground state (2 spins and 14 couplings per cell, supercells of some thousands of spins): 35 s on 16 vCPUs (AMD EPYC).", "Together these used 99 vCPU-minutes."]}}